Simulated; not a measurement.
{"material": "amorphous Zr₆₇Y₃₃", "nominal_atomic_percent": {"Y": 33.0, "Zr": 67.0}, "how_its_cells_were_made": "The learned potential PET-MAD-S 1.6 cooled 6 melts of about 100 atoms (starting temperature 1700 to 2000 K) at 14 to 46 K/ps, with its pressure corrected to DFT's, to 45% of their starting temperature, and then to 300 K in a few ps. VASP, in r²SCAN at one k-point, without spin, then relaxed each glass's atoms and volume at 0 K. So fast a quench leaves more disorder than a real glass has, and the composition may really crystallise or unmix.", "cell": "Number 2 of 6. One cell's values scatter about the glass's.", "atoms_in_the_cell": {"Y": 34, "Zr": 69}, "structure": {"method": "A learned potential's quench, relaxed in r²SCAN by VASP.", "cubic_cell_side_angstrom": 13.969, "positions_angstrom": {"Y": [[1.99, 3.55, 4.98], [8.22, 5.18, 9.6], [9.75, 0.95, 12.91], [4.73, 1.58, 9.72], [11.43, 10.29, 8.72], [1.86, 11.33, 5.23], [10.51, 7.44, 11.01], [7.31, 2.42, 7.41], [9.87, 1.64, 4.98], [13.91, 12.33, 8.4], [13.81, 8.3, 10.43], [1.27, 9.24, 7.68], [6.1, 1.33, 4.01], [3.58, 3.34, 1.66], [10.28, 8.83, 0.14], [11.42, 4.95, 3.99], [3.14, 6.49, 2.94], [0.43, 6.63, 5.02], [3.77, 7.47, 6.16], [12.23, 2.53, 0.42], [4.54, 4.53, 8.04], [9.82, 13.39, 7.61], [1.49, 0.47, 10.47], [12.62, 9.43, 5.45], [12.52, 12.72, 5.43], [5.43, 4.74, 11.68], [13.48, 7.88, 13.93], [3.22, 7.3, 9.72], [2.52, 6.13, 13.16], [8.06, 13.29, 10.53], [13.23, 1.81, 3.88], [0.15, 4.92, 1.95], [10.81, 11.52, 11.89], [0.93, 9.46, 2.55]], "Zr": [[4.64, 12.53, 5.17], [13.44, 5.46, 11.81], [0.2, 12.76, 2.55], [12.55, 1.32, 7.71], [7.86, 7.06, 13.0], [9.21, 11.63, 0.94], [8.17, 10.71, 8.66], [1.23, 0.49, 6.4], [9.66, 3.3, 2.03], [3.81, 8.72, 1.02], [6.44, 1.92, 13.57], [9.94, 4.49, 6.76], [3.49, 2.04, 12.69], [1.3, 1.15, 1.01], [13.27, 13.9, 12.86], [11.71, 10.62, 2.67], [11.04, 5.66, 0.31], [4.75, 9.63, 3.89], [7.91, 4.44, 4.68], [3.51, 11.65, 2.3], [7.65, 2.43, 10.91], [10.12, 2.43, 9.12], [0.91, 3.36, 13.17], [6.71, 3.91, 2.07], [8.74, 9.55, 3.19], [0.19, 11.35, 11.4], [2.0, 4.07, 10.58], [9.15, 7.98, 7.95], [3.3, 12.76, 8.24], [2.01, 9.35, 12.8], [4.8, 11.02, 13.26], [5.54, 6.22, 0.65], [11.87, 7.61, 2.69], [11.95, 6.87, 7.16], [6.97, 12.9, 13.5], [11.43, 13.7, 1.57], [8.39, 4.15, 13.33], [13.09, 11.18, 0.23], [11.62, 0.09, 10.26], [6.45, 8.17, 9.33], [7.92, 9.76, 11.74], [0.72, 5.95, 8.26], [6.77, 6.5, 6.67], [4.67, 10.26, 7.57], [4.18, 13.31, 11.92], [7.07, 9.44, 5.89], [9.8, 12.58, 3.7], [9.51, 7.41, 5.06], [5.74, 11.15, 10.25], [11.94, 4.92, 9.27], [6.62, 11.95, 2.61], [4.51, 0.15, 1.07], [4.05, 1.44, 6.47], [6.75, 9.29, 0.94], [6.14, 13.18, 7.86], [4.99, 4.54, 4.68], [10.84, 3.96, 11.73], [1.89, 12.3, 13.77], [5.1, 8.32, 12.26], [6.47, 7.1, 3.56], [7.53, 12.56, 5.45], [1.53, 2.91, 8.09], [8.31, 0.57, 1.79], [2.97, 10.56, 10.41], [2.6, 0.45, 3.7], [8.8, 6.28, 2.07], [12.99, 4.01, 6.63], [9.75, 10.51, 5.99], [13.22, 2.57, 10.55]]}}, "density": {"method": "The volume that VASP's r²SCAN gave after the learned potential's quench.", "known_error": "Against 31 measured amorphous metals it was 3% high on average, and its root-mean-square error in a change was 9%.", "g_per_cm3": 5.68}, "resistivity": {"method": "Calculated by the Kubo–Greenwood formula, in r²SCAN without spin, by our plane-wave PAW DFT code, at 500 eV on a shifted 3×3×3 mesh. The formula's delta function is broadened to a half-width of 0.1 eV at 1/e of its height. The conductivity is averaged over the axes. The structure is VASP's relaxed one, with no thermal motion, so the temperature enters only by the Fermi function. Spin–orbit coupling, localisation beyond the cell, and a real sample's impurities, voids and surfaces are left out.", "known_error": "It narrowly missed our bar on 93 measured amorphous metals with under 40% of Mn, Fe and Co. It was about 10% low on average, and the root-mean-square error of the logarithm was 26% (32% among films), against 53% for one constant. By a split made afterwards, the 71 that are based on transition metals give 21% against 28%, with 83% of clearly different pairs in the right order, where our bar is 85%. All ten that measure over 300 µΩ cm came out at 0.4 to 0.7 of that. Only one of the 93 held nitrogen, and none was a boride or phosphide of an early transition metal.", "cautions": ["Some of these results are doubtful; see the notes after them."], "at_300_k_microohm_cm": 193.0, "at_other_broadenings_microohm_cm": {"0.05 eV": 190.0, "0.2 eV": 189.0, "0.4 eV": 175.0}, "notes_on_the_results": {"cautions": ["In this cell, Bragg reflections are stronger than in most of our glasses, and such partial order can lower the resistivity.", "Among the checked alloys that were calculated at 100 to 200 µΩ cm, one constant did as well as this method (22%), so a small difference from another such alloy may not be real."]}}, "density_of_states": {"method": "Our sums over the same levels, in r²SCAN without spin, by our plane-wave PAW DFT code, each broadened by exp(−x²/s²) with s = 0.15 eV, and counting both spins.", "known_error": "It wasn't checked against measurements. A measured Sommerfeld coefficient is larger than the bare one, by the electrons' coupling to vibrations and spins.", "at_the_fermi_level_per_ev_and_atom": 1.1}, "run_times": ["r²SCAN ground state and Kubo–Greenwood sums in our DFT code (103 atoms): 481 s on 16 vCPUs (AMD EPYC)."]}